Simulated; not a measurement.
{"formula": "RbAuI3", "space_group": "C2/m", "property": "the paramagnet's gap, local moments and mass enhancement, from its d electrons' repulsion", "method": {"name": "DFT+DMFT, starting from the crystal as relaxed in r²SCAN+rVV10", "program": "w2dynamics 1.1.5; Quantum ESPRESSO 7.5; TRIQS 4.0.2", "settings": {"double_counting": "following", "bands": "pbesol", "kelvin": 600, "anion_u": true}, "run_in": "PBEsol+DMFT at 600 K", "by_quantity": ["band gap: PBEsol+DMFT at 600 K, paramagnetic"], "in_general": "Dynamical mean-field theory solves open d shells' density–density repulsion by quantum Monte Carlo, without magnetic order, spin–orbit coupling or correlations between atoms. It starts from DFT, with a fixed U lowering anions' p levels. U is from linear response (±0.5 eV), and J 70% of the atom's. Gaps are mostly within 1 eV of measurement (Fe₂O₃'s is nearly doubled), γ within about threefold. Some Mott insulators stay metallic. This calculation starts from PBEsol's bands. In our tests its gaps on r²SCAN's and PBEsol's bands differed by up to about 0.8 eV, either way. On r²SCAN's its γ was lower in 9 of 10 metals, typically by 15%, and so further below measurement in 8. On r²SCAN's bands over a third of the high-spin oxides of Mn, Fe and Co didn't settle, and so got no values. On PBEsol's, the fluoride MnF₂'s gap is 2 to 4 eV too narrow. Quantum ESPRESSO gives the bands and U. TRIQS gives the orbitals and lattice sums, and w2dynamics the Monte Carlo, which TRIQS repeats. Our own scripts run the loop, fit the self-energy, and derive gaps, masses and γ.", "caveats": ["A broad band may give none, though it holds many states. The gap is found from a self-energy that is continued from imaginary frequencies, so gaps that differ by under about 0.4 eV may differ only by noise.", "Hund's coupling, the double counting and the use of a U on anions were chosen here to suit measured gaps, masses and heat capacities, perhaps including this crystal's."]}, "structure": {"cell": {"a": 13.411, "b": 7.923, "c": 8.559, "beta": 119.11}, "sites": [["Rb", "4i", 0.2265, 0, 0.7223], ["Au", "2a", 0, 0, 0], ["Au", "2d", 0, 0.5, 0.5], ["I", "4i", 0.2221, 0, 0.1485], ["I", "8j", 0.0355, 0.2625, 0.3094]], "relaxed_in": "r²SCAN+rVV10", "starting_structure": "a measured one from the Crystallography Open Database"}, "values": {"paramagnet's_state_by_DMFT_(insulator_semimetal_bad_metal_damped_metal_or_Fermi_liquid)": "insulator", "paramagnet's_gap_by_DMFT_in_eV": 0.6, "magnetic_ions'_share_of_the_states_at_the_poorer_edge_of_the_gap_by_DMFT_taken_as_0_if_there_is_no_gap_or_a_wide_band_sets_it_in_%": 0, "mass_enhancement_by_DMFT": null, "electronic_heat_capacity_coefficient_γ_by_DMFT_per_formula_unit_in_mJ/(mol_K²)": null, "paramagnet's_largest_lasting_local_moment_along_one_axis_by_DMFT_in_μB": 0, "largest_instantaneous_local_moment_along_one_axis_by_DMFT_in_μB": 0.54}, "notes_on_the_results": {"notes": ["DFT+DMFT of the paramagnet at 600 K, by w2dynamics and TRIQS on Quantum ESPRESSO's PBEsol bands without spin. The p levels are lowered by a fixed U, from linear response in other compounds: 3 eV on I. The d shells have U from linear response and J at 70% of the free atom's: 5.3 and 0.66 eV for Au1; 5.1 and 0.66 eV for Au2. Spin–orbit coupling is left out, though in Au it can decide the state.", "The paramagnet is an insulator, with a gap of 0.6 eV, where the bands have a gap of 0.5 eV. In their nearest 0.5 eV, the main bodies of states are 10% Au1 d and 2% Au2 d on the filled side and 2% Au1 d and 14% Au2 d on the empty one.", "Au1's d shell holds 9.84 electrons with its share of the bonds (9.71 in the bands), and that number fluctuates by ±0.38. Electrons in each orbital, lowest level first (z lies about along the site's two shortest bonds, and x across those, towards a neighbouring I): t₂g 2.00; t₂g (dxy) 2.00; t₂g 2.00; eg (dx²−y²) 1.97; eg (dz²) 1.88.", "Au1's moment is 0.40 μB at any instant, as a root mean square along one axis, and 0.00 μB of that lasts rather than being screened. Its d states peak at about −4.6 eV from the middle of the gap.", "Au2's d shell holds 9.69 electrons with its share of the bonds (9.57 in the bands), and that number fluctuates by ±0.50. Electrons in each orbital, lowest level first (x and y lie about along the site's four shortest bonds): dxy 2.00; mixed 2.00; mixed 2.00; dz² 1.97; dx²−y² 1.72.", "Au2's moment is 0.54 μB at any instant, as a root mean square along one axis, and 0.00 μB of that lasts rather than being screened. Its d states peak at about −5.5 and −4.9 eV from the middle of the gap. Peaks that lie over 1 eV away are rough, and may merge. A broad band may give none, though it holds many states. The gap is found from a self-energy that is continued from imaginary frequencies, so gaps that differ by under about 0.4 eV may differ only by noise."]}, "run_times": {"this_calculation": ["Quantum ESPRESSO, DFPT@PBEsol linear-response Hubbard U with its ground state, 2 runs (10 atoms, coarse k- and q-meshes): 1.8 min (1 perturbed atom) and 2.7 min (2 perturbed atoms) on 16 vCPUs (AMD EPYC)."]}}